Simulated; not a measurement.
{"formula": "CsSeO2F", "space_group": "P2_1/m", "property": "effective masses", "method": {"name": "r²SCAN+rVV10 without spin–orbit coupling or phonons, as the bare bands' conductivity masses, averaged over each edge's carriers at 300 K", "program": "The DFT code and BoltzTraP2 26.3.1", "known_error": "We have no test on bands as narrow as its holes', whose masses depend strongly on the functional, and whose real carriers often hop as small polarons, while in our tests the electrons' masses of 12 semiconductors were 8% off HSE06's."}, "notes": ["A carrier's mass is the harmonic mean over directions.", "The distance to the next band is the least at one k-point, among the states within 0.1 eV of the edge.", "Values are capped at 50 mₑ. A heavier mass is only rough, and the interpolation's noise can make it far too light.", "Coordinates of k are in the reciprocal axes of the conventional cell.", "The remaining notes are on the crystal's structure and ground state.", "The gap in r²SCAN+rVV10 is typically 20 to 30% too narrow, by our tests."], "caution": "The crystal's structure or ground state is in some doubt; see the notes after the results.", "structure": {"cell": {"a": 4.773, "b": 6.403, "c": 7.66, "beta": 111.13}, "sites": [["Cs", "2e", 0.1532, 0.25, 0.323], ["Se", "2e", 0.4401, 0.25, 0.8654], ["O", "4f", 0.3811, 0.0434, 0.7301], ["F", "2e", 0.0675, 0.25, 0.8995]], "relaxed_in": "r²SCAN+rVV10", "starting_structure": "a calculated one, made by putting other elements into a structure from the Materials Project or the Crystallography Open Database and relaxing it with the learned potential PET-OMat"}, "values": {"electron_mass_mₑ": 1.4, "electron_masses_by_direction_mₑ": {"along a": 0.5, "along b": 4.5, "normal to the ab plane": "over 50"}, "electron_density_of_states_mass_mₑ": 4.0, "effective_density_of_conduction_states_at_300_K_per_cm3": 2e+20, "conduction_bottom_at": "zone-boundary point k = (0.5, 0, −0.5)", "distance_to_the_next_conduction_band_eV": 0.08, "hole_mass_mₑ": 4.7, "hole_masses_by_direction_mₑ": {"at 26° from [101]": 3.2, "at 2° from [10−1]": 4.7, "along b": 8.5}, "hole_density_of_states_mass_mₑ": 4.5, "effective_density_of_valence_states_at_300_K_per_cm3": 2.4e+20, "valence_top_at": "zone-boundary point k = (0.5, 0, 0)", "distance_to_the_next_valence_band_eV": 0.08}, "ground_state": {"method": "r²SCAN+rVV10", "program": "dft", "energy_above_hull_meV_per_atom": 31, "magnetic_order": "none"}, "notes_on_the_results": {"notes": ["The conduction band comes within 0.02 eV of its bottom at the zone-boundary point k = (0.5, 0, 0) too.", "Electrons, whose edge lies at the zone-boundary point k = (0.5, 0, −0.5): 0.50 mₑ along a, 4.53 along b and 680 normal to the ab plane, with a harmonic mean of 1.36. Their band comes within 0.02 eV of that edge at the zone-boundary point k = (0.5, 0, 0), where the gap counts as direct. Their density-of-states mass, with all bands and valleys, is 3.99 mₑ. At the edge's own wavevector, the next band lies 0.21 eV higher. Among the states within 0.1 eV of the edge, that vertical distance falls to about 0.08 eV.", "The remaining notes are on the crystal's structure and ground state.", "The crystal lies 31 meV per atom above another structure of this formula, one from our own calculations in space group Cm."]}, "run_times": {"this_property": ["r²SCAN+rVV10 single point with band energies, 5 runs (10 atoms, 54 k-points): from 7 s (bands at 84 k-points) to 18 s (bands at 320 k-points) on 16 vCPUs, summing to 50 s.", "r²SCAN+rVV10 single point with band energies (10 atoms, 54 k-points, bands at 1 k-point): 7 s on 4 vCPUs (Intel Xeon).", "BoltzTraP2, band interpolation and Boltzmann transport (10 atoms, 4 bands, 586 irreducible k-points): 6 s on 4 vCPUs (AMD EPYC).", "Together these used 14 vCPU-minutes."]}}